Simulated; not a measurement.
{"formula": "BaTm2CuO5", "space_group": "Pnma", "property": "magnetic order and moments", "units": {"net spin moment": "μB per formula unit", "spin moment of Cu": "μB"}, "notes": ["An atom's calculated moment is the spin within a sphere whose radius is about 0.4 of its shortest bond. That isn't what is measured: in an ionic crystal it leaves out part of the ion's spin, a tenth in one test. So no difference from a measured moment is worked out.", "A ground state's magnetic order is among collinear orders.", "A ground state's net spin moment is of the spins alone.", "A ground state's spin moment of Cu is of the spin within an atomic sphere.", "A hybrid's magnetic order is among a few collinear orders from r²SCAN's search.", "The starting structure is a calculated one from the Materials Project, with 36 atoms in the primitive cell.", "Our PAW files hold the 4f electrons of Tm in the core, as those of a trivalent ion, so its 4f moments and levels are left out unless a method treats that shell by name.", "The ground states with a U are in r²SCAN+U (U = 3 eV on Cu).", "Each ground state has the lowest of a few collinear magnetic orders, which needn't be the real crystal's.", "A method without structure_from relaxed the crystal itself. Its time sums all of its runs on this crystal, with any search of magnetic orders. A method with structure_from starts from that ground state, whose runs its time leaves out, and so does one with relaxed_again_from, which then relaxes the crystal by its own method. Runs on elements and free atoms, which many crystals share, are mostly left out too. Machines differ, so like runs' times can differ severalfold. K-points are counted before symmetry."], "calculated": {"the local density approximation": [{"method": "LDA", "program": "dft", "qualified_as": {"net spin moment": "in its own antiferromagnetic order"}, "values": {"magnetic order": "antiferromagnetic", "net spin moment": 0.0, "spin moment of Cu": 0.51}, "vCPU_hours": 12, "longest_run": "LDA single point with band energies (72 atoms, 54 k-points, bands at 70 k-points, spin-polarised): 20 min on 16 vCPUs (Intel Xeon)"}], "GGAs": [{"method": "BLYP", "program": "dft", "qualified_as": {"net spin moment": "in its own antiferromagnetic order"}, "values": {"magnetic order": "antiferromagnetic", "net spin moment": 0.0, "spin moment of Cu": 0.53}, "vCPU_hours": 8.3, "longest_run": "BLYP single point with band energies (72 atoms, 48 k-points, bands at 45 k-points, spin-polarised): 9.1 min on 16 vCPUs (Intel Xeon)"}, {"method": "PBE", "program": "dft", "qualified_as": {"net spin moment": "in its own antiferromagnetic order"}, "values": {"magnetic order": "antiferromagnetic", "net spin moment": 0.0, "spin moment of Cu": 0.54}, "vCPU_hours": 8.2, "longest_run": "PBE relaxation (36 atoms, 48 k-points, spin-polarised, 10 steps): 8.3 min on 16 vCPUs (Intel Xeon)"}, {"method": "PBEsol", "program": "dft", "qualified_as": {"net spin moment": "in its own antiferromagnetic order"}, "values": {"magnetic order": "antiferromagnetic", "net spin moment": 0.0, "spin moment of Cu": 0.53}, "vCPU_hours": 8.3, "longest_run": "PBEsol relaxation (36 atoms, 80 k-points, spin-polarised, 9 steps): 5.5 min on 16 vCPUs (Intel Xeon)"}, {"method": "revPBE", "program": "dft", "qualified_as": {"net spin moment": "in its own antiferromagnetic order"}, "values": {"magnetic order": "antiferromagnetic", "net spin moment": 0.0, "spin moment of Cu": 0.54}, "vCPU_hours": 8.4, "longest_run": "revPBE single point with band energies (72 atoms, 48 k-points, bands at 45 k-points, spin-polarised): 6.5 min on 16 vCPUs (AMD EPYC)"}, {"method": "RPBE", "program": "dft", "qualified_as": {"net spin moment": "in its own antiferromagnetic order"}, "values": {"magnetic order": "antiferromagnetic", "net spin moment": 0.0, "spin moment of Cu": 0.54}, "vCPU_hours": 6.9, "longest_run": "RPBE single point with band energies (72 atoms, 48 k-points, bands at 48 k-points, spin-polarised): 4.8 min on 16 vCPUs (AMD EPYC)"}], "GGAs with dispersion forces": [{"method": "PBE+D3", "program": "dft", "qualified_as": {"net spin moment": "in its own antiferromagnetic order"}, "values": {"magnetic order": "antiferromagnetic", "net spin moment": 0.0, "spin moment of Cu": 0.54}, "vCPU_hours": 8.7, "longest_run": "PBE+D3 single point with band energies (72 atoms, 48 k-points, bands at 29 k-points, spin-polarised): 8.8 min on 16 vCPUs (Intel Xeon)"}, {"method": "revPBE+D3", "program": "dft", "qualified_as": {"net spin moment": "in its own antiferromagnetic order"}, "values": {"magnetic order": "antiferromagnetic", "net spin moment": 0.0, "spin moment of Cu": 0.55}, "vCPU_hours": 8.3, "longest_run": "revPBE+D3 single point with band energies (72 atoms, 48 k-points, bands at 47 k-points, spin-polarised): 12 min on 16 vCPUs (Intel Xeon)"}], "meta-GGAs": [{"method": "r²SCAN", "program": "dft", "qualified_as": {"net spin moment": "in its own antiferromagnetic order"}, "values": {"magnetic order": "antiferromagnetic", "net spin moment": 0.0, "spin moment of Cu": 0.63}, "vCPU_hours": 7.1, "longest_run": "r²SCAN single point with band energies (72 atoms, 48 k-points, bands at 33 k-points, spin-polarised): 8.9 min on 16 vCPUs (Intel Xeon)"}, {"method": "r²SCAN+D3", "program": "dft", "qualified_as": {"net spin moment": "in its own antiferromagnetic order"}, "values": {"magnetic order": "antiferromagnetic", "net spin moment": 0.0, "spin moment of Cu": 0.63}, "vCPU_hours": 5.0, "longest_run": "r²SCAN+D3 single point with band energies (72 atoms, 48 k-points, bands at 55 k-points, spin-polarised): 2.7 min on 16 vCPUs (AMD EPYC)"}, {"method": "r²SCAN+D4", "program": "dft", "qualified_as": {"net spin moment": "in its own antiferromagnetic order"}, "values": {"magnetic order": "antiferromagnetic", "net spin moment": 0.0, "spin moment of Cu": 0.63}, "vCPU_hours": 5.0, "longest_run": "r²SCAN+D4 single point with band energies (72 atoms, 48 k-points, bands at 55 k-points, spin-polarised): 2.3 min on 16 vCPUs (AMD EPYC)"}, {"method": "r²SCAN+rVV10", "program": "dft", "qualified_as": {"net spin moment": "in its own antiferromagnetic order"}, "values": {"magnetic order": "antiferromagnetic", "net spin moment": 0.0, "spin moment of Cu": 0.63}, "vCPU_hours": 5.4, "longest_run": "r²SCAN+rVV10 single point with band energies (72 atoms, 48 k-points, bands at 55 k-points, spin-polarised): 2.6 min on 16 vCPUs (AMD EPYC)"}], "functionals with a Hubbard U": [{"method": "r²SCAN+U", "program": "dft", "qualified_as": {"net spin moment": "in its own antiferromagnetic order"}, "values": {"magnetic order": "antiferromagnetic", "net spin moment": 0.0, "spin moment of Cu": 0.65}, "vCPU_hours": 5.7, "longest_run": "r²SCAN+U single point with band energies (72 atoms, 48 k-points, bands at 46 k-points, spin-polarised): 3.8 min on 16 vCPUs (Intel Xeon)"}], "hybrid functionals": [{"method": "B3LYP", "program": "dft", "qualified_as": {"magnetic order": "its energy against the other sort of order wasn't established", "net spin moment": "in its own antiferromagnetic order"}, "values": {"magnetic order": "antiferromagnetic", "net spin moment": 0.0, "spin moment of Cu": 0.67}, "vCPU_hours": 84, "longest_run": "B3LYP relaxation (72 atoms, 3 k-points, spin-polarised, 8 steps): 78 min on 32 vCPUs (Intel Xeon)"}, {"method": "HSE06", "program": "dft", "qualified_as": {"magnetic order": "its energy against the other sort of order wasn't established", "net spin moment": "in its own antiferromagnetic order"}, "values": {"magnetic order": "antiferromagnetic", "net spin moment": 0.0, "spin moment of Cu": 0.71}, "vCPU_hours": 53, "longest_run": "HSE06 relaxation (72 atoms, 3 k-points, spin-polarised, 6 steps): 33 min on 32 vCPUs (AMD EPYC)"}, {"method": "HSE06+D3", "program": "dft", "qualified_as": {"magnetic order": "its energy against the other sort of order wasn't established", "net spin moment": "in its own antiferromagnetic order"}, "values": {"magnetic order": "antiferromagnetic", "net spin moment": 0.0, "spin moment of Cu": 0.71}, "vCPU_hours": 52, "longest_run": "HSE06+D3 relaxation (72 atoms, 3 k-points, spin-polarised, 7 steps): 28 min on 32 vCPUs (AMD EPYC)"}, {"method": "HSEsol", "program": "dft", "qualified_as": {"magnetic order": "its energy against the other sort of order wasn't established", "net spin moment": "in its own antiferromagnetic order"}, "values": {"magnetic order": "antiferromagnetic", "net spin moment": 0.0, "spin moment of Cu": 0.7}, "vCPU_hours": 82, "longest_run": "HSEsol relaxation (72 atoms, 3 k-points, spin-polarised, 7 steps): 71 min on 32 vCPUs (Intel Xeon)"}, {"method": "PBE0", "program": "dft", "qualified_as": {"magnetic order": "its energy against the other sort of order wasn't established", "net spin moment": "in its own antiferromagnetic order"}, "values": {"magnetic order": "antiferromagnetic", "net spin moment": 0.0, "spin moment of Cu": 0.71}, "vCPU_hours": 55, "longest_run": "PBE0 relaxation (72 atoms, 3 k-points, spin-polarised, 7 steps): 50 min on 32 vCPUs (Intel Xeon)"}, {"method": "r²SCAN0", "program": "dft", "qualified_as": {"magnetic order": "its energy against the other sort of order wasn't established", "net spin moment": "in its own antiferromagnetic order"}, "values": {"magnetic order": "antiferromagnetic", "net spin moment": 0.0, "spin moment of Cu": 0.75}, "vCPU_hours": 55, "longest_run": "r²SCAN0 relaxation (72 atoms, 3 k-points, spin-polarised, 7 steps): 50 min on 32 vCPUs (Intel Xeon)"}, {"method": "r²SCANh", "program": "dft", "qualified_as": {"magnetic order": "its energy against the other sort of order wasn't established", "net spin moment": "in its own antiferromagnetic order"}, "values": {"magnetic order": "antiferromagnetic", "net spin moment": 0.0, "spin moment of Cu": 0.68}, "vCPU_hours": 42, "longest_run": "r²SCANh relaxation (72 atoms, 3 k-points, spin-polarised, 5 steps): 21 min on 32 vCPUs (AMD EPYC)"}]}}